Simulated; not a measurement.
{"formula": "In2TeSe", "space_group": "P-6m2", "property": "refractive index and optical absorption", "method": {"name": "r²SCAN+rVV10 by independent particles, moved to HSE06's gap, without excitons, local fields, phonons or spin–orbit coupling", "program": "dft", "known_error": "In our tests on 54 crystals with direct gaps over 1.2 eV, it missed the refractive index measured below the gap by 3% on average, while Abbe numbers were about a quarter too high, and absorption near the edge was often only half the measured."}, "notes": ["Local fields would lower the index and the absorption most for light polarised perpendicular to its layers. In our tests on four layered semiconductors, that index less the one within the layers was 0.2 to 0.6 too high, so a large birefringence may be half the real one, and a small one many times too small or of the wrong sign. If p, d or f levels of Te form a band edge, spin–orbit coupling mixes them, which can shrink the spread between polarisations.", "The remaining notes are on the crystal's structure and ground state.", "The ground state's two gaps alone don't show whether spin–orbit coupling has inverted the bands."], "caution": "Some of these results are doubtful; see the notes after them.", "structure": {"cell": {"a": 4.17, "c": 17.248}, "sites": [["In", "2g", 0, 0, 0.0803], ["In", "2h", "1/3", "2/3", 0.419], ["Te", "2i", "2/3", "1/3", 0.1647], ["Se", "2g", 0, 0, 0.3504]], "relaxed_in": "r²SCAN+rVV10", "starting_structure": "a calculated one, made by putting other elements into a structure from the Materials Project or the Crystallography Open Database and relaxing it with the learned potential PET-OMat"}, "values": {"refractive_index_at_long_wavelengths": 2.95, "electronic_permittivity": 8.73, "refractive_index_at_589_nm": 3.18, "refractive_index_at_589_nm_by_polarisation": {"across c": 3.17, "along c": 3.19}, "birefringence_at_long_wavelengths": 0.255, "birefringence_at_589_nm": 0.018, "abbe_number": null, "onset_of_direct_absorption_at_1_per_μm_eV": 0.76, "onset_above_band_gap_eV": 0.06, "onset_of_direct_absorption_at_10_per_μm_eV": 2.88, "direct_absorption_at_589_nm_per_μm": 3.3, "efficiency_of_an_ideal_solar_cell_0.5_μm_thick_by_direct_absorption_percent": 20.3}, "ground_state": {"method": "r²SCAN+rVV10", "program": "dft", "energy_above_hull_meV_per_atom": 19, "magnetic_order": "none"}, "notes_on_the_results": {"notes": ["Every transition is moved up by 0.30 eV, which makes the least direct gap 0.70 eV, as in HSE06. That is also its band gap.", "The transition across r²SCAN+rVV10's least direct gap, at Γ, is allowed: its Kane energy 2|p|²/m is 2.3 eV, as a mean over polarisations (0.00 across c and 7.0 along c).", "Some polarisation reaches 1 per μm at 0.71 eV, and at 1.35 eV all of them do, a spread of 0.64 eV. By axis, it is first reached at 1.35 eV across c and 0.71 eV along c.", "Up to 8 eV, the mean ε₂, smoothed, has a peak of 15 at 3.9 eV.", "Light of 589 nm lies above the direct gap, so the index there is the real part of a complex one, which we haven't tested and which can change fast with the wavelength. The mean index rises by 0.3679 from 656 to 486 nm, for an Abbe number of 5.9, which doesn't count, since the crystal absorbs at or near those wavelengths.", "Sunlight (AM1.5G) offers 60.7 mA/cm² above the band gap of 0.70 eV, of which a film 500 nm thick on a mirror, with no reflection at its front, absorbs 52.3. With only the radiative loss of a perfect absorber with that gap, a film's efficiency would be 20.3%.", "Spin–orbit coupling, which is left out, narrows the least direct gap by 0.12 eV, and may move the onsets by as much.", "The onsets share the error of HSE06's gap. In our tests on 27 semiconductors to which it gave under 1 eV, HSE06 missed the measured gap by 0.2 eV on average.", "The remaining notes are on the crystal's structure and ground state.", "In r²SCAN+rVV10, a gap as narrow as this crystal's is often half the real one, or less."]}, "run_times": {"this_property": ["HSE06 single point (8 atoms, 98 k-points): 30 s on 16 vCPUs (AMD EPYC).", "r²SCAN+rVV10 single point with independent-particle optics, 2 runs (8 atoms, 162 k-points): 29 s (1 k-point for the optics, 12 empty bands) and 5.0 min (46 empty bands) on 4 vCPUs (AMD EPYC).", "Together these used 30 vCPU-minutes."]}}